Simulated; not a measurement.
{"material": "amorphous Hf₅₁Zr₂₃Nb₁₈Si₈ oxide", "family": "amorphous high-κ oxides", "design": {"base": "Hf", "second": "Nb", "second_percent": 18, "third": "Si", "third_percent": 8, "fourth": "Zr", "fourth_percent": 23, "nitrogen": 0}, "nominal_atomic_percent": {"Hf": 16.5, "Nb": 5.83, "O": 67.64, "Si": 2.59, "Zr": 7.44}, "method": "One cell of this glass, which learned potentials quenched from the melt and DFT then relaxed. One cell's values scatter about the glass's. Springs kept the hot anions from pairing. So fast a quench leaves more disorder than a real glass has, and the composition may really crystallise or unmix. VASP then calculated the cells in r²SCAN+rVV10 at one k-point, without spin. A cell counts as relaxed if no force is over 0.15 eV/Å. A learned potential proposes how the ions follow a strain or a field, and directions in which it slides are pinned. That can leave one cell's modulus a fifth too high. The moduli are Voigt's averages, an upper bound. Neighbours are counted within 1.32 times the cation's usual distance to its three nearest anions, and their means are over the cations. The mean bond length averages each kind of bond's median. The formation energy is from the elements' crystals and molecules, whose runs had their own cutoff and k-meshes, with no correction. The electrons' responses are plain r²SCAN's. The spectrum is of independent electrons on a finer mesh, with the empty bands raised by HSE06's shift. Tauc's line is fitted where α is 30,000 to 200,000 per cm, and no gap is given where it ends well below the cells' lowest transitions. The index is at 633 nm, from ε∞ in a finite field, with that spectrum's dispersion.", "check_against_measurements": {"summary": "Against measurements on dense films and bulk glasses of oxides and oxynitrides, this method's mean error, and its root-mean-square error in a change, were: density 1% low and 5% (45 cases); Young's modulus 18% low and 21% (29 cases); index 1% high and 3% (34 cases); dielectric constant κ 3% low and 37% (76 cases); Tauc gap 13% low and 23% (31 cases, and 1 with no value). Over amorphous materials of all sorts, they were 1% high and 2% for 50 bond lengths, and 1% high and 13% for 53 coordination numbers. No formation energy or thermal conductivity was compared.", "properties": {"density": {"bar": "met", "least_change_taken_as_resolved": "12%"}, "Young's modulus": {"bar": "missed, with an error in a change of 21% (23% among films), against a bar of 11% and 64% for predicting no change", "least_change_taken_as_resolved": "26%"}, "refractive index": {"bar": "missed, with an error in a change of 4.1% among films, against a bar of 3.5% and 19% for predicting no change", "least_change_taken_as_resolved": "7%"}, "dielectric constant κ": {"bar": "missed, with an error in a change of 37% (45% among films), against a bar of 15% and 90% for predicting no change", "least_change_taken_as_resolved": "57%"}, "Tauc gap": {"bar": "missed, with an error in a change of 23%, against a bar of 9% and 39% for predicting no change", "least_change_taken_as_resolved": "26%"}, "mean bond length": {"bar": "missed, with an error in a change of 2.7% among films, against a bar of 2% and 22% for predicting no change", "least_change_taken_as_resolved": "4%"}, "mean coordination number": {"bar": "missed, with an error in a change of 13% (15% among films), against a bar of 10% and 69% for predicting no change", "least_change_taken_as_resolved": "17%"}}}, "atoms_in_the_cell": {"Hf": 17, "Nb": 6, "O": 69, "Si": 2, "Zr": 8}, "density_g_per_cm3": 7.111, "youngs_modulus_gpa": 123.773, "mean_coordination": 6.242, "mean_bond_length_angstrom": 2.07, "formation_energy_ev_per_atom": -3.476, "bulk_modulus_gpa": 110.988, "shear_modulus_gpa": 47.093, "failures": [], "structure_from_the_learned_potential": {"cubic_cell_side_angstrom": 10.888, "positions_angstrom": {"Hf": [[8.624, 4.601, 5.85], [8.792, 3.726, 1.995], [8.714, 10.845, 1.378], [10.86, 2.116, 7.133], [6.169, 10.485, 6.055], [2.467, 6.399, 2.236], [8.103, 7.518, 7.114], [0.787, 0.586, 10.404], [4.891, 8.235, 3.916], [2.516, 3.299, 8.82], [5.754, 2.54, 8.285], [5.375, 8.577, 8.765], [8.471, 1.24, 4.52], [1.364, 1.078, 4.473], [5.23, 4.723, 2.484], [4.481, 10.521, 0.394], [8.715, 10.759, 8.233]], "Nb": [[5.564, 3.359, 5.278], [0.484, 5.642, 7.666], [3.003, 0.086, 7.621], [7.077, 7.409, 0.781], [8.334, 8.37, 3.902], [6.388, 2.028, 0.446]], "O": [[4.389, 4.157, 8.923], [2.199, 5.501, 4.424], [6.773, 3.478, 1.803], [1.437, 2.8, 5.764], [7.998, 6.412, 5.404], [5.564, 1.679, 6.404], [8.201, 1.636, 0.197], [6.02, 4.947, 4.256], [2.66, 7.316, 0.525], [3.254, 4.413, 1.875], [0.527, 5.518, 2.447], [2.516, 7.885, 3.775], [1.546, 1.36, 8.414], [4.763, 2.762, 3.657], [10.068, 1.46, 9.207], [9.908, 7.445, 3.397], [8.093, 7.148, 10.118], [4.102, 4.151, 6.091], [6.632, 8.658, 5.175], [0.552, 6.981, 9.033], [8.1, 0.167, 6.221], [7.089, 9.388, 7.87], [3.999, 7.084, 5.694], [1.894, 2.86, 10.659], [2.363, 5.221, 7.733], [9.595, 8.694, 8.124], [9.521, 4.255, 3.865], [2.591, 0.474, 0.448], [7.507, 1.476, 8.449], [4.518, 9.615, 2.221], [10.632, 0.446, 1.132], [3.831, 7.237, 8.641], [1.241, 7.248, 6.208], [8.703, 5.858, 1.758], [4.568, 1.746, 1.361], [10.307, 1.706, 5.138], [10.485, 0.086, 7.188], [6.07, 5.888, 0.964], [9.215, 8.589, 5.652], [0.681, 10.125, 4.77], [6.772, 3.383, 9.954], [6.723, 7.848, 2.862], [6.42, 4.216, 7.102], [3.837, 1.789, 8.339], [4.542, 10.058, 4.733], [2.701, 0.595, 5.955], [6.52, 0.288, 1.497], [7.592, 2.99, 5.052], [8.842, 1.764, 2.615], [4.699, 10.041, 7.45], [3.667, 9.619, 9.688], [8.86, 10.151, 10.216], [2.834, 0.91, 3.137], [10.703, 4.953, 5.954], [5.873, 8.69, 10.758], [4.392, 6.552, 2.802], [8.559, 8.703, 1.329], [6.534, 0.625, 4.269], [1.879, 9.451, 7.706], [10.775, 7.331, 0.817], [1.058, 2.653, 2.981], [9.162, 3.196, 7.351], [6.203, 6.952, 7.788], [9.282, 5.95, 7.676], [5.488, 0.974, 10.006], [0.745, 9.506, 10.098], [0.456, 3.865, 8.439], [9.609, 3.799, 0.213], [8.681, 10.164, 3.466]], "Si": [[2.461, 6.954, 5.137], [10.158, 6.534, 2.058]], "Zr": [[4.605, 5.603, 7.452], [4.875, 0.558, 3.228], [0.183, 9.186, 6.376], [8.809, 3.007, 9.463], [0.665, 4.182, 4.268], [2.221, 8.071, 9.656], [2.6, 2.406, 1.62], [9.798, 8.332, 10.229]]}}, "structure_relaxed_by_dft": {"cubic_cell_side_angstrom": 10.858, "positions_angstrom": {"Hf": [[8.549, 4.592, 5.851], [8.743, 3.726, 1.998], [8.708, 10.817, 1.388], [10.825, 2.153, 7.108], [6.164, 10.468, 6.039], [2.434, 6.36, 2.211], [8.077, 7.548, 7.049], [0.786, 0.605, 10.369], [4.872, 8.199, 3.909], [2.508, 3.29, 8.77], [5.737, 2.548, 8.271], [5.382, 8.56, 8.735], [8.476, 1.221, 4.513], [1.397, 1.079, 4.485], [5.196, 4.712, 2.478], [4.47, 10.471, 0.392], [8.713, 10.755, 8.227]], "Nb": [[5.55, 3.314, 5.246], [0.46, 5.621, 7.651], [3.002, 0.066, 7.638], [7.065, 7.378, 0.784], [8.319, 8.318, 3.862], [6.381, 2.004, 0.452]], "O": [[4.374, 4.158, 8.903], [2.16, 5.448, 4.408], [6.738, 3.47, 1.799], [1.5, 2.761, 5.81], [8.014, 6.435, 5.336], [5.567, 1.657, 6.414], [8.195, 1.629, 0.198], [6.026, 4.914, 4.245], [2.68, 7.284, 0.506], [3.232, 4.398, 1.84], [0.497, 5.453, 2.425], [2.468, 7.849, 3.757], [1.538, 1.351, 8.378], [4.702, 2.767, 3.633], [10.042, 1.454, 9.177], [9.922, 7.411, 3.408], [8.07, 7.154, 10.074], [4.106, 4.104, 6.102], [6.625, 8.628, 5.175], [0.525, 6.961, 9.028], [8.095, 0.19, 6.221], [7.084, 9.383, 7.856], [3.958, 7.037, 5.681], [1.883, 2.814, 10.612], [2.343, 5.216, 7.711], [9.583, 8.7, 8.077], [9.447, 4.279, 3.855], [2.588, 0.455, 0.449], [7.491, 1.484, 8.45], [4.514, 9.562, 2.22], [10.62, 0.464, 1.141], [3.839, 7.22, 8.617], [1.193, 7.197, 6.182], [8.65, 5.879, 1.749], [4.566, 1.717, 1.347], [10.301, 1.832, 5.094], [10.463, 0.126, 7.132], [6.029, 5.881, 0.957], [9.189, 8.619, 5.611], [0.635, 10.131, 4.727], [6.74, 3.383, 9.947], [6.683, 7.811, 2.859], [6.429, 4.216, 7.067], [3.832, 1.786, 8.315], [4.548, 10.031, 4.72], [2.733, 0.54, 5.954], [6.518, 0.275, 1.51], [7.573, 2.962, 5.048], [8.818, 1.773, 2.603], [4.692, 9.984, 7.406], [3.66, 9.611, 9.625], [8.846, 10.109, 10.207], [2.836, 0.887, 3.127], [10.658, 4.83, 5.982], [5.858, 8.681, 10.73], [4.351, 6.52, 2.812], [8.537, 8.665, 1.383], [6.519, 0.679, 4.265], [1.866, 9.398, 7.675], [10.775, 7.317, 0.824], [1.069, 2.627, 2.988], [9.109, 3.206, 7.35], [6.197, 6.95, 7.728], [9.243, 5.967, 7.62], [5.479, 0.953, 9.976], [0.755, 9.491, 10.063], [0.433, 3.865, 8.462], [9.574, 3.829, 0.223], [8.642, 10.148, 3.465]], "Si": [[2.42, 6.904, 5.111], [10.13, 6.514, 2.053]], "Zr": [[4.602, 5.603, 7.426], [4.874, 0.545, 3.213], [0.18, 9.178, 6.353], [8.784, 3.011, 9.445], [0.61, 4.135, 4.256], [2.223, 8.04, 9.615], [2.593, 2.383, 1.615], [9.799, 8.298, 10.188]]}}, "run_times": ["melt and quench on the learned potential PET-MAD-S 1.6 (with VASP's single points, to correct its pressure), 6 runs (99 to 102 atoms): 6,951 to 10,820 s each on 4 vCPUs (AMD EPYC).", "r²SCAN+rVV10 relaxation in VASP, 6 runs (99 to 102 atoms): 427 to 1,256 s each on 16 vCPUs (AMD EPYC, Intel Xeon).", "r²SCAN response to a field in VASP, 4 runs (99 to 102 atoms): 1,614 to 2,801 s each on 16 vCPUs (AMD EPYC, Intel Xeon).", "r²SCAN+rVV10 force constants in VASP, 4 runs (99 to 102 atoms): 493 to 923 s each on 16 vCPUs (AMD EPYC, Intel Xeon).", "r²SCAN+rVV10 elastic constants in VASP, 6 runs (99 to 102 atoms): 948 to 1,293 s each on 16 vCPUs (AMD EPYC, Intel Xeon).", "HSE06 levels in VASP, 4 runs (99 to 102 atoms): 252 to 316 s each on 16 vCPUs (AMD EPYC).", "r²SCAN optical spectrum in VASP, 4 runs (99 to 102 atoms): 805 to 1,136 s each on 16 vCPUs (AMD EPYC, Intel Xeon)."]}